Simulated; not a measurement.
{"formula": "Nb3Br8", "space_group": "R-3m", "property": "the phonon spectrum, its stability, and the vibrational entropy and zero-point energy", "method": {"name": "harmonic phonons, starting from the crystal as relaxed in r²SCAN+rVV10", "program": "dft", "settings": {"functional": "PBEsol"}, "run_in": "PBEsol", "as_run": ["The crystal was first relaxed again in that method, from 25.77 to 25.66 Å³ per atom. There it has lost its moments, so these are the phonons of another electronic state. That method has no dispersion forces, so the low modes that move whole layers, chains or molecules are unsure."], "by_quantity": ["standard entropy: PBEsol, harmonic, at 298 K, on the crystal relaxed again in that", "heat capacity: PBEsol, harmonic, at constant volume, at 298 K, on the crystal relaxed again in that", "highest phonon at Γ without LO–TO splitting: PBEsol, harmonic, on the crystal relaxed again in that"], "in_general": "Force constants come from frozen waves, after relaxing the crystal again if the functional is another, and the LO–TO splitting from Born charges. Anharmonicity is left out, so a structure that heat keeps stable can have imaginary modes. Soft modes depend strongly on the cell, and therefore on the functional. Nine in ten simple crystals' entropies lie within 6% of measured ones (76 tests; CRC Handbook; Robie and Hemingway, 1995). The DFT code gives the forces and Born charges. Our own scripts find the force constants and frequencies at the calculated wavevectors. phonopy interpolates between them, and the scripts sum over its modes."}, "notes": ["Dispersion: every mode's frequency in cm⁻¹ along three lines from Γ, in the reciprocal axes of the conventional cell, up to the wave that doubles the primitive cell. A point with * is interpolated."], "caution": "Some of these results are doubtful; see the notes after them.", "structure": {"cell": {"a": 7.087, "c": 39.099}, "sites": [["Nb", "18h", 0.1343, 0.8657, 0.4154], ["Br", "6c", 0, 0, 0.2151], ["Br", "6c", 0, 0, 0.3648], ["Br", "18h", 0.1636, 0.8364, 0.9546], ["Br", "18h", 0.1666, 0.8334, 0.5398]], "relaxed_in": "r²SCAN+rVV10", "starting_structure": "a measured one from the Crystallography Open Database"}, "values": {"has_no_imaginary_phonon_by_PBEsol": true, "lowest_optical_phonon_at_Γ_(negative_if_imaginary)_by_PBEsol_in_cm⁻¹": 14, "highest_phonon_at_Γ_without_the_LO_shift_by_PBEsol_in_cm⁻¹": 310, "lowest_phonon_among_the_waves_that_double_the_cell_(negative_if_imaginary)_by_PBEsol_in_cm⁻¹": 9, "most_imaginary_phonon_(negative_or_0_if_there_is_none)_by_PBEsol_in_cm⁻¹": 0, "top_of_the_phonon_spectrum_by_PBEsol_in_cm⁻¹": 310, "mean_phonon_frequency_by_PBEsol_in_cm⁻¹": 155, "ratio_of_the_lowest_phonon_gap's_upper_edge_to_its_lower_(1_if_there_is_no_gap)_by_PBEsol": 1.04, "zero-point_energy_by_PBEsol_in_meV_per_atom": 28.9, "vibrational_entropy_at_298_K_by_PBEsol_in_J/(K·mol_of_atoms)": 36.1, "harmonic_heat_capacity_at_298_K_by_PBEsol_in_J/(K·mol_of_atoms)": 23.6}, "notes_on_the_results": {"notes": ["Harmonic phonons with PBEsol, by frozen waves at 4 distinct wavevectors, interpolated by phonopy from a superlattice that is at least 14 Å across. The softest waves were calculated again with more k-points. The crystal was first relaxed again in that method, from 25.77 to 25.66 Å³ per atom. There it has lost its moments, so these are the phonons of another electronic state. That method has no dispersion forces, so the low modes that move whole layers, chains or molecules are unsure. With so small a gap the electrons are smeared by 0.15 eV, as a metal's are, which can put some of them across it. The band gap in PBEsol is too small for Born charges, so the LO–TO splitting is left out near Γ, and the top of each band of modes may be too low.", "Structure in PBEsol: {\"group\": \"R-3m\", \"cell\": {\"a\": 7.028, \"c\": 39.597}, \"sites\": [[\"Nb\", \"18h\", 0.1355, 0.8645, 0.4163], [\"Br\", \"6c\", 0, 0, 0.2154], [\"Br\", \"6c\", 0, 0, 0.367], [\"Br\", \"18h\", 0.1639, 0.8361, 0.9531], [\"Br\", \"18h\", 0.1658, 0.8342, 0.5397]]} Neighbours: Nb has 6 Br at 2.55 to 2.78 Å and 2 Nb at 2.86 Å [NbBr₆ octahedron, angles 80 to 111°]. Br1 has 3 Nb at 2.78 Å. Br2 has 3 Nb at 2.56 Å. Br3 has 2 Nb at 2.67 Å (103° apart). Br4 has 2 Nb at 2.55 Å (68° apart).", "Stability: no mode is imaginary at the wavevectors that were calculated, and the interpolation finds none between them, though it can miss a weak instability to a uniform strain.", "At Γ the optical modes are at 14 (×2), 30, 67 (×2), 67 (×2), 82 (×2), 84 (×2), 87, 89, 115, 116 (×2), 117, 119 (×2), 120, 122, 132 (×2), 133 (×2), 140, 141, 143, 143, 144 (×2), 145 (×2), 160 (×2), 161 (×2), 167, 167, 180 (×2), 180 (×2), 194, 199, 207 (×2), 207 (×2), 220, 221, 252 (×2), 252 (×2), 276, 277, 283 (×2), 284 (×2), 304 and 310 cm⁻¹. No mode elsewhere is higher.", "On the zone's boundary, where a wave doubles the cell, the lowest mode at each point is 9 cm⁻¹ at q = (0, 0, 3/2), 43 cm⁻¹ at q = (1/2, 0, 1/2) and 45 cm⁻¹ at q = (0, 1/2, 1). The softest has 69% of its kinetic energy on Br and 31% on Nb, and moves the atoms mostly perpendicular to c. Here q is in the reciprocal axes of the conventional cell.", "Branches, with each element's share of their kinetic energy: 48 from 0 to 199 cm⁻¹ (88% Br, 12% Nb); 6 from 207 to 232 cm⁻¹ (67% Nb, 33% Br); 12 from 246 to 310 cm⁻¹ (69% Nb, 31% Br). The widest gap between them spans 14 cm⁻¹. The lowest gap runs from 199 to 207 cm⁻¹, and the frequency of its upper edge is 1.04 times that of its lower edge.", "The mean frequency is 155 cm⁻¹. By element it is 207 for Nb and 136 for Br. At 298 K the root-mean-square displacement along one axis, averaged over all directions, is 0.097 Å for Nb and 0.116 Å for Br.", "The zero-point energy is 28.9 meV per atom, and the vibrational free energy, with it, is −30 meV per atom at 298 K, −172 at 600 K and −421 at 1000 K. At 298 K the entropy is 36.1 and the heat capacity at constant volume 23.6 J/(K·mol of atoms), which is 95% of 3R. These leave out anharmonicity and thermal expansion.", "Along (ζ, 0, 0), ζ = 0: 0 (×3), 14 (×2), 30, 67 (×2), 67 (×2), 82 (×2), 84 (×2), 87, 89, 115, 116 (×2), 117, 119 (×2), 120, 122, 132 (×2), 133 (×2), 140, 141, 143, 143, 144 (×2), 144 (×2), 160 (×2), 161 (×2), 167, 167, 180 (×2), 180 (×2), 194, 199, 207 (×2), 207 (×2), 220, 221, 252 (×2), 252 (×2), 276, 277, 283 (×2), 284 (×2), 304, 310; ζ = 3/4*: 22, 29, 34, 36, 54, 55, 66, 68, 70, 72, 79, 81, 83, 86, 90, 91, 108, 109, 112, 113, 113, 116, 120, 120, 130, 131, 133, 133, 138, 138, 142, 142, 146, 147, 148, 148, 159, 159, 159, 160, 164, 164, 177, 177, 178 (×2), 186, 190, 208, 208, 216, 216, 225, 225, 250, 250, 255, 256, 269, 270, 280, 281, 283, 285, 300, 304; ζ = 3/2: 45, 48, 53, 53, 55, 56, 67, 69, 72, 73, 88, 88, 89, 91, 93, 95, 103, 105, 108, 109, 109, 112, 112, 113, 127, 128, 132, 132, 142, 142, 143, 143, 146, 147, 148 (×2), 157, 157, 159, 159, 159, 160, 176, 176, 176, 176, 180, 187, 209, 209, 223, 223, 231, 231, 246, 247, 257, 258, 264, 264, 276, 278, 287, 287, 293, 295.", "Along (ζ, ζ, 0), ζ = 0: as above; ζ = 1/3*: 49, 53, 53, 54, 62, 62, 70, 70, 72, 72, 87, 90, 91, 91, 94, 94, 99, 101, 105 (×2), 110, 112, 112, 112, 121, 121, 139 (×2), 142, 142, 144, 144, 148, 148 (×2), 149, 155 (×2), 158, 158, 158, 159, 171 (×2), 177, 179 (×2), 185, 214, 215, 220 (×2), 232, 232, 247 (×2), 259, 259, 260 (×2), 278, 278, 288, 289 (×2), 291; ζ = 1/2: 45, 48, 53, 53, 55, 56, 67, 69, 72, 73, 88, 88, 89, 91, 93, 95, 103, 105, 108, 109, 109, 112, 112, 113, 127, 128, 132, 132, 142, 142, 143, 143, 146, 147, 148 (×2), 157, 157, 159, 159, 159, 160, 176, 176, 176, 176, 180, 187, 209, 209, 223, 223, 231, 231, 246, 247, 257, 258, 264, 264, 276, 278, 287, 287, 293, 295.", "Along (0, 0, ζ), ζ = 0: as above; ζ = 3/4*: 5 (×2), 11, 13 (×2), 28, 67 (×2), 68 (×2), 81 (×2), 84 (×2), 87, 89, 115, 117 (×3), 119 (×2), 120, 122, 132 (×2), 133 (×2), 140, 141, 143, 143, 144 (×2), 145 (×2), 160 (×2), 161 (×2), 167, 167, 180 (×2), 180 (×2), 194, 198, 207 (×2), 207 (×2), 220, 221, 252 (×2), 252 (×2), 275, 277, 283 (×2), 285 (×2), 304, 310; ζ = 3/2: 9 (×2), 11 (×2), 18, 24, 67 (×2), 68 (×2), 81 (×2), 84 (×2), 87, 89, 115, 116, 117 (×2), 119 (×2), 121, 122, 132 (×2), 133 (×2), 140, 140, 143, 143, 144 (×2), 145 (×2), 160 (×2), 161 (×2), 167, 167, 180 (×2), 180 (×2), 195, 197, 207 (×2), 207 (×2), 220, 221, 252 (×2), 252 (×2), 275, 278, 283 (×2), 285 (×2), 305, 309."], "on_the_method": {"caveats": ["Harmonic phonons with PBEsol, by frozen waves at 4 distinct wavevectors, interpolated by phonopy from a superlattice that is at least 14 Å across. The softest waves were calculated again with more k-points. The crystal was first relaxed again in that method, from 25.77 to 25.66 Å³ per atom. There it has lost its moments, so these are the phonons of another electronic state. That method has no dispersion forces, so the low modes that move whole layers, chains or molecules are unsure.", "The band gap in PBEsol is too small for Born charges, so the LO–TO splitting is left out near Γ, and the top of each band of modes may be too low."]}}, "run_times": {"this_calculation": ["PBEsol single point (22 atoms, 25 k-points, spin-polarised): 13 s on 4 vCPUs (AMD EPYC).", "PBEsol single point, 66 runs (spin-polarised): from 28 s (22 atoms, 128 k-points) to 15 min (44 atoms, 100 k-points) on 16 vCPUs, summing to 3.8 h.", "PBEsol single point, 8 runs (44 atoms, 200 k-points, spin-polarised): 3.0 to 3.6 min each on 32 vCPUs (AMD EPYC), summing to 26 min.", "PBEsol relaxation, 2 runs (22 atoms, spin-polarised): 22 s (32 k-points, 7 steps) and 23 s (81 k-points, 2 steps) on 16 vCPUs.", "phonopy, phonon spectrum and thermal properties from given force constants (22 atoms): 2 s on 4 vCPUs (AMD EPYC).", "phonopy, phonon dispersion from given force constants (22 atoms): 1 s on 4 vCPUs (AMD EPYC).", "Together these used 75 vCPU-hours."]}}